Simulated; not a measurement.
{"title": "Infrared bands before and after a step. First ligand exchange, on hydroxylated α-Al₂O₃(0001), with 15.3 bridging OH per nm²: SiCl₄ binds at O–H and loses Cl as HCl", "sort": "first ligand exchange", "process": "Steps of this sort occur in a precursor's half-cycle of atomic layer deposition. These molecules and this surface are one of many combinations that were calculated for comparison, and need not be a working process.", "equation": "O–H* + SiCl₄ → O–SiCl₃* + HCl", "notation": "A star marks what is bound to the surface.", "surface": "hydroxylated α-Al₂O₃(0001), with 15.3 bridging OH per nm²", "molecules": ["SiCl₄, silicon tetrachloride", "HCl, hydrogen chloride"], "series": [{"series": "on several surfaces: SiCl₄ binds at X–H and loses Cl as HCl", "what_changes": "the surface", "here": "hydroxylated α-Al₂O₃(0001), with 15.3 bridging OH per nm²"}, {"series": "on hydroxylated α-Al₂O₃(0001), with 15.3 bridging OH per nm²: MCl₄ binds at O–H and loses Cl as HCl", "what_changes": "the central atom M", "here": "Si"}, {"series": "on hydroxylated α-Al₂O₃(0001), with 15.3 bridging OH per nm²: SiL₄ binds at O–H and loses L as HL", "what_changes": "the ligand L", "here": "Cl"}, {"series": "on hydroxylated α-Al₂O₃(0001), with 15.3 bridging OH per nm²: a precursor of Si binds at O–H and loses Cl as HCl", "what_changes": "the rest of the precursor", "here": "SiCl₄"}, {"series": "on hydroxylated α-Al₂O₃(0001), with 15.3 bridging OH per nm²: SiCl₄ loses one Cl after another, the first as it arrives from the gas", "what_changes": "the number of ligands already lost", "here": 0}], "method": {"structures": "The slab was cut from the bulk crystal, with 4 Al–O₃–Al layers, of which the lowest is held. Each outer Al was replaced by three H. Its back is bare and relaxed. The cell has r²SCAN+rVV10's own lattice constants. A learned potential (or in a few steps a rule) proposed the step's product, and r²SCAN+rVV10 in our DFT code relaxed it and the surface before the step. Lower forms may exist. The periodic cell is 12.58 by 12.58 Å at 120°, with about 10 Å of vacuum along z. For this record each method relaxed all but the 35 held atoms again, in that same cell, by our quasi-Newton optimiser on VASP's forces, to 0.015 eV/Å unless a doubt says otherwise.", "dft": "Plane-wave PAW DFT in VASP 6.6.1, with a cutoff of 520 eV, the Γ point alone, Gaussian smearing of 0.01 eV, a dipole correction, and no spin unless a note says so. A value is r²SCAN+rVV10's unless it names another method.", "vibrations": "Each method's force constants are from central differences of its forces, at ±0.03 Å, or ±0.015 Å for an H on C, N, O, F or another H. Only the atoms whose positions are listed move: the added and the reacting groups, some other groups whose bond to H the step stretches, shortens or turns, and some of the atoms that hold them. The others are held in place, and atoms that a translation of the slab relates share their constants.", "bands": "A band gathers nearby modes with one assignment, and gives their summed intensity and their mean wavenumber, weighted by the intensities of r²SCAN+rVV10's modes. Another method's modes, and those with every moving H replaced by D, are matched by overlap, and left out where that is poor. Modes under 300 cm⁻¹ aren't given, nor the slab's own, nor most that are dark because like groups move out of phase. A band's coupling is the kinetic energy that the held neighbours would have as free masses, as a share of its own. It's stated from 4%, where the band is less sure, and the band is left out from 8%, or from 30% for a ligand's own motion. Some that are given still lie among the slab's own phonons, and would mix with them.", "assignments": "Our code makes the assignments, by each bond's share of the potential energy and the bends' kinetic energies. Shares are rough for bends, and for bonds in a ring or a bridge, so a name with a share under half is unsure too. “On” lists a group's bonded neighbours, and a dash says nothing of a bond's order. Symmetric and antisymmetric compare a bridge's bonds to like atoms, and otherwise the like bonds of the atom that is named first. A skeletal bend changes the directions of the named atom's bonds to heavy atoms. Its share is scaled down above 1100 cm⁻¹, where such motion is mostly recoil. A group is called hydrogen-bonded if its H points towards a C, N, O or F within 2.2 Å, and weakly so within 2.6 Å. Those limits are 2.3 and 2.9 Å for a heavier chalcogen or halogen, and 1.8 and 2.05 Å for a hydride. A force constant is the Cartesian one between the bond's two atoms, along the bond, and not a valence one.", "intensities": "An intensity is the usual double-harmonic one, per mole of cells, for only the named directions of the field. The normal one is from the slope of the whole cell's dipole, so it includes the slab's screening, and is that for a field in the vacuum. That slope is found from the forces in fields of ±0.1 V/Å in PBEsol, and otherwise from the displacements. The in-plane one sums both directions, from PBEsol's Born charges by perturbation theory, with no dipole correction. These are rough on so few k-points, and what their sum misses zero by is taken off the slab's own heavy atoms. ", "anharmonicity": "“With anharmonicity” is an estimate for stretches of H, which takes each bond as a Morse oscillator whose exponent is from DFT's forces at ±0.06 Å, with one exponent for all of a carbon's H. It's rough for hydrogen-bonded groups."}, "known_errors": ["Against 27 measured bands of groups on oxides and nitrides, mostly as powders or films, r²SCAN+rVV10's wavenumbers (with anharmonicity for stretches of H, and otherwise harmonic) are a median 1.5% off, or 27 cm⁻¹, with 11 too high. 25 are within 6%, and the worst is 9% off. Of 24 differences of 20 cm⁻¹ or more between like bands, 19 have the right sign, and their median error is 60%. 2 more measured bands couldn't be matched with a calculated one. 1 hadn't finished, and couldn't turn the verdict. That missed our marks, which were a median of 2.5%, nine in ten within 6%, four signs in five, and differences to 50%.", "Intensities weren't checked on surfaces. In 21 measured bands of 8 small gases, r²SCAN+rVV10's are a median 18% off, and lie between 0.7 and 1.6 times the measured ones, which are themselves unsure by 10 to 20%.", "On 10 structures, letting one more shell of atoms move moved the bands above 1200 cm⁻¹ by a median of under 0.1% (at most 0.9%), and moved or split the lower ones by a median 0.7% (at most 7.4%). The former's intensities of over 10 km/mol changed by a median of under 1% (at most 87%).", "On 10 structures, a cutoff of 800 eV with finer grids (or on a metal a finer k-mesh and semicore shells) moved the bands above 1200 cm⁻¹ by a median 0.4% (at most 0.9%), and moved or split the lower ones by a median 0.2% (at most 2.1%). The former's intensities of over 10 km/mol changed by a median 3% (at most 25%).", "Wavenumbers are unscaled, and are for this one structure at rest, with its periodic images moving in phase. Overtones, Fermi resonances, line widths, temperature, other conformers and sites, and coupling to groups that are held are all left out."], "before_the_step": {"moving_atoms": "H₄O₄", "modes_given": "8 of 24", "bands": [{"assignment": "O–H stretch of OH on two Al", "at": "O121 O122 O124", "modes": 3, "harmonic_per_cm": {"r²SCAN+rVV10": 3865, "rev-vdW-DF2": 3732, "PBEsol": 3757}, "with_anharmonicity_per_cm": 3678, "harmonic_with_D_per_cm": 2813, "bond_Å": {"r²SCAN+rVV10": 0.957, "rev-vdW-DF2": 0.968, "PBEsol": 0.968}, "force_constant_eV_per_Å2": 51.1}, {"assignment": "O–H stretch of OH on two Al", "at": "O114", "modes": 1, "harmonic_per_cm": {"r²SCAN+rVV10": 3806, "rev-vdW-DF2": 3672, "PBEsol": 3674}, "with_anharmonicity_per_cm": 3619, "harmonic_with_D_per_cm": 2769, "bond_Å": {"r²SCAN+rVV10": 0.961, "rev-vdW-DF2": 0.972, "PBEsol": 0.973}, "force_constant_eV_per_Å2": 49.2}, {"assignment": "bend of OH on two Al", "at": "O114", "modes": 1, "harmonic_per_cm": {"r²SCAN+rVV10": 931, "rev-vdW-DF2": 914, "PBEsol": 913}, "harmonic_with_D_per_cm": 706}, {"assignment": "bend of OH on two Al", "at": "O122 O124", "coupling_percent": 7, "modes": 2, "harmonic_per_cm": {"r²SCAN+rVV10": 807, "rev-vdW-DF2": 791, "PBEsol": 779}, "range_per_cm": [806, 818], "harmonic_with_D_per_cm": 637}, {"assignment": "bend of OH on two Al", "at": "O114 O121 O124", "coupling_percent": 7, "modes": 1, "harmonic_per_cm": {"r²SCAN+rVV10": 764, "rev-vdW-DF2": 749, "PBEsol": 738}, "harmonic_with_D_per_cm": 607}], "strongest_left_out_for_their_coupling": ["Al–O stretch of OH on two Al", "bend of OH on two Al", "symmetric Al–O stretch of OH on two Al", "skeletal bend at OH on two Al"], "agreement": "rev-vdW-DF2's wavenumbers lie a mean 2.5% below r²SCAN+rVV10's, and it agrees on the order of 4 of 4 pairs of bands 20 to 200 cm⁻¹ apart. PBEsol's wavenumbers lie a mean 3.0% below r²SCAN+rVV10's, and it agrees on the order of 4 of 4 pairs of bands 20 to 200 cm⁻¹ apart.", "positions_Å": "O114 1.55 6.67 11.35; O121 0.62 4.21 11.31; O122 -0.28 8.88 11.31; O124 4.21 7.32 11.31; H135 1.95 6.38 12.18; H141 0.79 4.47 12.22; H142 -0.11 9.14 12.22; H144 4.38 7.58 12.22"}, "after_the_step": {"moving_atoms": "Al₂SiH₃O₄Cl₃", "modes_given": "11 of 39", "bands": [{"assignment": "O–H stretch of hydrogen-bonded OH on two Al", "at": "O121 O122 O124", "modes": 3, "harmonic_per_cm": {"r²SCAN+rVV10": 3792, "rev-vdW-DF2": 3650, "PBEsol": 3626}, "range_per_cm": [3771, 3826], "by_field_per_cm": {"normal": 3796, "in_plane": 3789}, "with_anharmonicity_per_cm": 3590, "harmonic_with_D_per_cm": 2761, "bond_Å": {"r²SCAN+rVV10": 0.959, "rev-vdW-DF2": 0.971, "PBEsol": 0.973}, "force_constant_eV_per_Å2": 49.2, "hydrogen_bond": "2.25 Å from H to Cl"}, {"assignment": "Si–O stretch of O on two Al and Si", "at": "O114", "modes": 1, "harmonic_per_cm": {"r²SCAN+rVV10": 1028, "rev-vdW-DF2": 991, "PBEsol": 1004}, "harmonic_with_D_per_cm": 1027, "bond_Å": {"r²SCAN+rVV10": 1.581, "rev-vdW-DF2": 1.594, "PBEsol": 1.591}, "force_constant_eV_per_Å2": 34.2}, {"assignment": "bend of OH on two Al", "at": "O121 O122 O124", "coupling_percent": 5, "modes": 3, "harmonic_per_cm": {"r²SCAN+rVV10": 859, "rev-vdW-DF2": 846, "PBEsol": 837}, "range_per_cm": [853, 874], "by_field_per_cm": {"normal": 867, "in_plane": 859}, "harmonic_with_D_per_cm": 687}, {"assignment": "Al–O stretch of OH on two Al", "at": "O124", "coupling_percent": 7, "modes": 1, "harmonic_per_cm": {"r²SCAN+rVV10": 682, "rev-vdW-DF2": 668, "PBEsol": 669}, "bond_Å": {"r²SCAN+rVV10": 1.806, "rev-vdW-DF2": 1.816, "PBEsol": 1.814}, "force_constant_eV_per_Å2": 11.5}, {"assignment": "antisymmetric Si–Cl stretch of Cl on Si", "at": "Cl157 Cl158 Cl159", "share_percent": 57, "mixed_with": "skeletal bend at Si on three Cl and O (21%)", "coupling_percent": 14, "modes": 2, "harmonic_per_cm": {"r²SCAN+rVV10": 531, "rev-vdW-DF2": 517, "PBEsol": 527}, "range_per_cm": [527, 537], "bond_Å": {"r²SCAN+rVV10": 2.062, "rev-vdW-DF2": 2.079, "PBEsol": 2.069}, "force_constant_eV_per_Å2": 12.8}, {"assignment": "symmetric Si–Cl stretch of Cl on Si", "at": "Cl157 Cl158 Cl159", "share_percent": 56, "mixed_with": "motion of the slab's own bonds (20%)", "coupling_percent": 23, "modes": 1, "harmonic_per_cm": {"r²SCAN+rVV10": 440, "rev-vdW-DF2": 423, "PBEsol": 428}, "harmonic_with_D_per_cm": 445, "bond_Å": {"r²SCAN+rVV10": 2.061, "rev-vdW-DF2": 2.078, "PBEsol": 2.069}, "force_constant_eV_per_Å2": 12.8}], "strongest_left_out_for_their_coupling": ["Al–O stretch of OH on two Al", "Si–Cl stretch of Cl on Si", "bend of OH on two Al", "skeletal bend at Al on six O", "skeletal bend at OH on two Al"], "agreement": "rev-vdW-DF2's wavenumbers lie a mean 2.9% below r²SCAN+rVV10's, and it agrees on the order of 4 of 4 pairs of bands 20 to 200 cm⁻¹ apart. PBEsol's wavenumbers lie a mean 2.4% below r²SCAN+rVV10's, and it agrees on the order of 4 of 4 pairs of bands 20 to 200 cm⁻¹ apart."}, "difference_spectrum": {"about": "r²SCAN+rVV10's harmonic spectrum of the moving groups alone, after the step less before, for a field along the normal, with Gaussian lines 20 cm⁻¹ wide at half height. These are its largest peaks above 1090 cm⁻¹ that come from the bands given, each as the km/mol of one line of the same height. A band that only shifts makes a loss beside a gain, though one of the two can be too low or too weak to be listed. Gases aren't included. Nor are any groups that were held, whose intensities can change by as much or more, as an adsorbate screens or turns them.", "peaks": [{"per_cm": 3865, "mostly": "O–H stretch of OH on two Al"}, {"per_cm": 3825, "mostly": "O–H stretch of hydrogen-bonded OH on two Al"}, {"per_cm": 3771, "mostly": "O–H stretch of hydrogen-bonded OH on two Al"}], "held_groups": "By PBEsol's forces in fields of ±0.1 V/Å, and with each bond as a local mode, the held bonds' stretches' summed normal intensity goes from 85 to 86 km/mol for 17 O–H."}, "run_times": ["r²SCAN+rVV10 relaxation in VASP, after a rough warm-up in PBEsol, 2 runs (154 to 157 atoms): 801 to 2,614 s each on 32 vCPUs (AMD EPYC).", "r²SCAN+rVV10 force constants and dipole derivatives by finite differences in VASP, after a rough warm-up in PBEsol, 7 runs (154 to 157 atoms): 1,968 to 5,417 s each on 32 vCPUs (AMD EPYC).", "rev-vdW-DF2 relaxation in VASP, after a rough warm-up in PBEsol, 2 runs (154 to 157 atoms): 1,733 to 2,087 s each on 16 vCPUs (AMD EPYC).", "rev-vdW-DF2 force constants and dipole derivatives by finite differences in VASP, after a rough warm-up in PBEsol, 6 runs (154 to 157 atoms): 1,138 to 6,890 s each on 16 vCPUs (AMD EPYC).", "PBEsol relaxation in VASP, after a rough warm-up in PBEsol, 2 runs (154 to 157 atoms): 1,087 to 1,459 s each on 16 vCPUs (AMD EPYC, Intel Xeon).", "PBEsol force constants and dipole derivatives by finite differences in VASP, after a rough warm-up in PBEsol, 6 runs (154 to 157 atoms): 1,126 to 2,887 s each on 16 vCPUs (AMD EPYC, Intel Xeon).", "PBEsol Born charges by perturbation theory in VASP, after a rough warm-up in PBEsol, 2 runs (154 to 157 atoms): 4,507 to 5,983 s each on 16 vCPUs (AMD EPYC).", "PBEsol forces in two fields along the normal in VASP, after a rough warm-up in PBEsol, 2 runs (154 to 157 atoms): 464 to 610 s each on 16 vCPUs (AMD EPYC)."]}